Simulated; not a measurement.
{"formula": "LiMgAl3H12", "space_group": "P2_1/c", "property": "electric field gradients and quadrupole couplings", "method": {"name": "r²SCAN", "program": "dft", "known_error": "In our tests on 74 crystals, 83 quadrupole couplings of various elements lay typically 10% from the measured ones, and within 25% four times in five, though small ones can be far off."}, "notes": ["The gradients are for atoms at rest. Vzz is the tensor's principal value of largest size. A coupling is the size of eQVzz/h, for the isotope's tabulated quadrupole moment Q (Stone, IAEA, INDC(NDS)-0833, 2021). A site's number counts its element's sites in the structure's order.", "Our tests had no ²H.", "The remaining notes are on the crystal's structure and ground state.", "The gap in r²SCAN is typically 20 to 30% too narrow, by our tests."], "caution": "Some of these results are doubtful; see the notes after them.", "structure": {"cell": {"a": 8.278, "b": 8.741, "c": 14.019, "beta": 124.71}, "sites": [["Li", "4e", 0.1305, 0.0281, 0.3806], ["Mg", "4e", 0.3707, 0.0308, 0.1168], ["Al", "4e", 0.0411, 0.7485, 0.0034], ["Al", "4e", 0.2354, 0.1313, 0.8452], ["Al", "4e", 0.4765, 0.6226, 0.8608], ["H", "4e", -0.0014, 0.6253, 0.9072], ["H", "4e", 0.0507, 0.6867, 0.1146], ["H", "4e", 0.0422, 0.0271, 0.7841], ["H", "4e", 0.1261, 0.1204, 0.0623], ["H", "4e", 0.2098, 0.1883, 0.323], ["H", "4e", 0.2452, 0.661, 0.5463], ["H", "4e", 0.2986, 0.073, 0.5461], ["H", "4e", 0.3409, 0.624, 0.9088], ["H", "4e", 0.3609, 0.1039, 0.9856], ["H", "4e", 0.3786, 0.5066, 0.7513], ["H", "4e", 0.3839, 0.0709, 0.8123], ["H", "4e", 0.4786, 0.7123, 0.3078]], "relaxed_in": "r²SCAN", "starting_structure": "a calculated one from the Materials Project"}, "values": {"sites": {"Li": {"Vzz_1e21_V_per_m2": 0.045, "asymmetry": 0.54, "isotope": "7Li", "quadrupole_coupling_size_MHz": 0.044, "highest_NQR_line_MHz": 0.023}, "Mg": {"Vzz_1e21_V_per_m2": 0.21, "asymmetry": 0.12, "isotope": "25Mg", "quadrupole_coupling_size_MHz": 1.02, "highest_NQR_line_MHz": 0.305}, "Al1": {"Vzz_1e21_V_per_m2": -2.22, "asymmetry": 0.76, "Vzz_axis": "at 36° to the line to its nearest atom, an H", "isotope": "27Al", "quadrupole_coupling_size_MHz": 7.89, "highest_NQR_line_MHz": 2.17}, "Al2": {"Vzz_1e21_V_per_m2": -2.61, "asymmetry": 0.77, "Vzz_axis": "at 29° to the line to its nearest atom, an H", "isotope": "27Al", "quadrupole_coupling_size_MHz": 9.23, "highest_NQR_line_MHz": 2.54}, "Al3": {"Vzz_1e21_V_per_m2": -1.85, "asymmetry": 0.82, "Vzz_axis": "along a", "isotope": "27Al", "quadrupole_coupling_size_MHz": 6.56, "highest_NQR_line_MHz": 1.79}, "H1": {"Vzz_1e21_V_per_m2": 1.14, "asymmetry": 0.11, "isotope": "2H", "quadrupole_coupling_size_MHz": 0.079, "highest_NQR_line_MHz": 0.061}, "H2": {"Vzz_1e21_V_per_m2": 1.01, "asymmetry": 0.1, "isotope": "2H", "quadrupole_coupling_size_MHz": 0.07, "highest_NQR_line_MHz": 0.054}, "H3": {"Vzz_1e21_V_per_m2": 1.04, "asymmetry": 0.14, "isotope": "2H", "quadrupole_coupling_size_MHz": 0.072, "highest_NQR_line_MHz": 0.056}, "H4": {"Vzz_1e21_V_per_m2": 1.39, "asymmetry": 0.06, "isotope": "2H", "quadrupole_coupling_size_MHz": 0.096, "highest_NQR_line_MHz": 0.074}, "H5": {"Vzz_1e21_V_per_m2": 1.1, "asymmetry": 0.11, "isotope": "2H", "quadrupole_coupling_size_MHz": 0.076, "highest_NQR_line_MHz": 0.059}, "H6": {"Vzz_1e21_V_per_m2": 1.18, "asymmetry": 0.13, "isotope": "2H", "quadrupole_coupling_size_MHz": 0.081, "highest_NQR_line_MHz": 0.064}, "H7": {"Vzz_1e21_V_per_m2": 1.07, "asymmetry": 0.09, "isotope": "2H", "quadrupole_coupling_size_MHz": 0.074, "highest_NQR_line_MHz": 0.057}, "H8": {"Vzz_1e21_V_per_m2": 1.02, "asymmetry": 0.11, "isotope": "2H", "quadrupole_coupling_size_MHz": 0.071, "highest_NQR_line_MHz": 0.055}, "H9": {"Vzz_1e21_V_per_m2": 1.27, "asymmetry": 0.07, "isotope": "2H", "quadrupole_coupling_size_MHz": 0.088, "highest_NQR_line_MHz": 0.067}, "H10": {"Vzz_1e21_V_per_m2": 1.29, "asymmetry": 0.11, "isotope": "2H", "quadrupole_coupling_size_MHz": 0.089, "highest_NQR_line_MHz": 0.07}, "H11": {"Vzz_1e21_V_per_m2": 1.24, "asymmetry": 0.15, "isotope": "2H", "quadrupole_coupling_size_MHz": 0.086, "highest_NQR_line_MHz": 0.067}, "H12": {"Vzz_1e21_V_per_m2": 1.13, "asymmetry": 0.2, "isotope": "2H", "quadrupole_coupling_size_MHz": 0.078, "highest_NQR_line_MHz": 0.062}}}, "ground_state": {"method": "r²SCAN", "program": "dft", "energy_above_hull_meV_per_atom": 39, "magnetic_order": "none"}, "notes_on_the_results": {"notes": ["By Löwdin's projections, Al1's p orbital along the axis of Vzz holds 0.62 electrons, and the two across it 0.54 each on average; Al2's p orbital along the axis of Vzz holds 0.63 electrons, and the two across it 0.54 each on average; Al3's p orbital along the axis of Vzz holds 0.63 electrons, and the two across it 0.55 each on average. These counts move charge from anions to cations, so they compare only between sites with like neighbours, and to about 0.03 electron. In our tests an imbalance of under 0.2 electron followed the gradient poorly.", "Where the asymmetry is near 1, Vzz's sign and axis say little."]}, "run_times": {"this_property": ["r²SCAN single point with electric field gradients (68 atoms, 54 k-points): 13 s on 16 vCPUs (AMD EPYC).", "r²SCAN single point (68 atoms, 54 k-points): 22 s on 16 vCPUs (AMD EPYC).", "Together these used 9.3 vCPU-minutes."]}}